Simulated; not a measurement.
{"formula": "LaCoAl4", "space_group": "Pmma", "property": "surface energy and work function", "of": {"face": "(1 0 0)", "terminations": ["Al, with Al at 0.55 Å and LaCoAl at 1.92 Å beneath it as cut", "Al, with LaCoAl at 1.36 Å beneath it as cut"]}, "method": {"name": "r²SCAN on a slab", "program": "dft", "known_error": "In our r²SCAN tests, work functions were 0.2 eV too low on average and up to 0.7 (37 faces of 16 crystals), and five elements' mean surface energies within 21% of measurement; compounds' are untested."}, "notes": ["The slab has no spin, so any moment that Co would take up at the face is left out.", "The surface stress is rough: in our test on one face of a metal, it went from 0.8 to 1.9 N/m with the mesh and the thickness.", "The cut breaks 24.7 Al–Al (2.80 to 3.20 Å), 17.7 La–Al (3.27 to 3.34 Å) and 3.5 Co–Al (2.29 Å) bonds per nm², for the two new faces together.", "The slab's two sides differ, so its energy and stress are their means, and any pair of numbers is in the order of the terminations.", "The slab is bare and stoichiometric. A learned potential (PET-OMat) chose its cut and starting positions, from which r²SCAN relaxed it, with its middle held. A reconstruction may have been missed, and no other thickness was tried."], "values": {"mean_surface_energy_J_per_m2": 1.72, "work_function_eV": [4.53, 3.96], "mean_tensile_surface_stress_averaged_over_directions_N_per_m": 0.2, "outer_atoms_move_out_from_slab_middle_A": [{"Al": -0.09}, {"Al": -0.18}]}, "structure": {"cell": {"a": 7.663, "b": 4.037, "c": 7.017}, "sites": [["La", "2e", 0.25, 0, 0.3899], ["Co", "2e", 0.25, 0, 0.8208], ["Al", "2a", 0, 0, 0], ["Al", "2f", 0.25, 0.5, 0.0449], ["Al", "4j", 0.072, 0.5, 0.7142]], "relaxed_in": "r²SCAN", "starting_structure": "a measured one from the Crystallography Open Database", "slab": {"atoms": 24, "thickness_A": 15.3, "surface_cell": {"a": 4.04, "b": 7.02, "gamma": 90.0}}}, "ground_state": {"method": "r²SCAN", "program": "dft", "energy_above_hull_meV_per_atom": 0, "magnetic_order": "none"}, "notes_on_the_results": {"notes": ["Another cut of this face gives 1.64 J/m², as the mean of its two sides.", "Another cut of this face gives 1.71 J/m²."]}, "run_times": {"this_property": ["The learned potential PET-OMat, first guess at the structure, which DFT may not use (12 atoms): 9 s on 4 vCPUs (AMD EPYC).", "The learned potential PET-OMat, screening and relaxations of candidate slabs, 3 runs (at most 112 atoms): from 38 s (1 face) to 3.9 min (13 faces) on 16 vCPUs (AMD EPYC), summing to 5.3 min.", "r²SCAN relaxation in a fixed cell, 6 runs (cell with vacuum): from 19 s (24 atoms, 45 k-points, 5 steps) to 2.1 min (48 atoms, 30 k-points, 8 steps) on 16 vCPUs (AMD EPYC), summing to 5.8 min.", "r²SCAN single point, 12 runs: from 15 s (12 atoms, 1,120 k-points) to 72 s (48 atoms, 56 k-points, cell with vacuum) on 16 vCPUs, summing to 7.6 min.", "Together these used 5.0 vCPU-hours.", "These runs were for 6 cuts of its faces together."]}}